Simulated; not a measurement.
{"material": "amorphous SiO₂/largely crystalline HfO₂ with an oxide layer of 75% Zr and 25% Sc", "family": "dipole layers between amorphous silica and largely crystalline hafnia", "design": {"dopant": "Zr", "codopant": "Sc", "share": 25}, "added_cations_1e14_per_cm2": {"Sc": 1.81, "Zr": 5.44}, "method": "Learned potentials made this structure. NEP89 quenched the two films, and PET-MAD relaxed them, and then, with every mass set to 25 u, melted the middle of the stack at 5000 K, held it at 3200 K for 4.5 ps, cooled it to 1400 K in 9 ps and then to 100 K, and relaxed it. r²SCAN at 500 eV (PAW, Γ point, dipole correction) then relaxed it for up to 12 steps, towards 0.12 eV/Å. Atoms tagged 0 stayed where the potentials put them, and those tagged 2 moved as one body. The undoped stacks' and crystalline oxides' values were calculated beforehand in the DFT code, with the same PAW files. A threshold shift is the vacuum step of a blank, which is the same stack with a layer of HfO₂, less this stack's.", "check_against_measurements": "This method missed its check: for six elements, differences between mean shifts were 0.32 V off, where 0.25 was allowed and predicting no change gives 0.44. That supports a large change's direction, and not its size. The other quantities are unchecked. Measured with Sc alone, in other stacks: −0.05 V for a whole film of its oxide, with fixed charge taken out (Adachi et al., ECS Transactions 11(4), 157, 2007). No measured shift was compared for Zr.", "limits": "There is no silicon channel, gate metal or fixed charge, and the layer was put at the interface by hand. The potentials have no explicit long-range electrostatics. PET-MAD's energies favour large dipoles more than r²SCAN's do, so it probably exaggerates differences between layers. The slab's free faces can set its gap. The melt's height is fixed by an assumed volume for each oxide, which the added thickness mostly repeats.", "note": "This is one small glass. Its step scatters from glass to glass by 0.6 to 1.2 V, depending on the layer, so only the mean of many is a prediction. A state's shares are as the DFT code divides it among the atoms, and another division would give other shares.", "zero_of_the_shifts": "The blank only adds HfO₂ to HfO₂, which should shift nothing, yet its vacuum step lies 0.26 ± 0.05 V from that of the stack with no layer, for an unknown cause. So the zero of these shifts is unsure by about that much, and those from the blank were mostly more negative than the measured ones. This layer's mean shift is negative from the blank and positive from the stack with no layer, so the calculation doesn't show which way it moves a threshold.", "threshold_shift_of_all_cells_V": {"mean": -0.095, "standard_error": 0.066, "cells": 127, "mean_from_the_stack_with_no_layer": 0.167}, "r2SCAN": {"vacuum_step_hafnia_less_silica_eV": -0.457, "slab_gap_eV": 4.14, "highest_filled_state_shares": {"O": 0.95, "Si": 0.01, "Hf": 0.02, "Zr": 0.01, "Sc": 0.0}, "lowest_empty_state_shares": {"O": 0.38, "Si": 0.02, "Hf": 0.14, "Zr": 0.35, "Sc": 0.12}, "threshold_shift_V": -0.895, "largest_force_left_eV_per_angstrom": 0.084, "dopants": {"Sc": {"effective_coordination_number": 5.19, "oxygen_bond_angstrom": 2.105, "share_of_its_oxygens_on_Si": 0.18, "share_of_its_oxygens_on_Hf": 0.91}, "Zr": {"effective_coordination_number": 5.29, "oxygen_bond_angstrom": 2.075, "share_of_its_oxygens_on_Si": 0.21, "share_of_its_oxygens_on_Hf": 0.79}}, "Si_O_Si_bridges": 41, "oxygens_on_one_Si": 13, "O_O_bonds": 0}, "structure_from_the_learned_potentials": {"cell_angstrom": [10.5, 10.5, 29.0], "elements": "O O O O Si O O Si O Si O Si O O O O O Si Si O O Si Si Si O Si O O O Si O O O Si Si O O O Si O Si O O Si O Si O O Si O O O O O Si O O O O O O Si O Si Si O O O Si O O Si O O Hf O O O O O Hf O Hf Hf O O O Hf Hf O Hf Hf O O Hf Hf O O O O O O O O O Hf O O Hf Hf O O O O O O O Hf O O O Hf Hf Hf O Hf Hf O O O Hf O O O Hf O O O Hf O Hf O Hf O O O O Zr Zr O O Zr O Zr Sc O Sc O O O O O Zr O Zr O O", "tags": "11101010110011101010101001111111010100000111000000000001100111001111000111221212221211212222211111112212122121221211212111211122221221122111212211111111111111111111111", "positions_angstrom": [[2.852, 5.386, 11.798], [8.219, 8.229, 10.047], [10.061, 2.254, 12.459], [5.884, 2.443, 5.733], [0.494, 2.882, 13.67], [0.564, 1.267, 5.648], [4.692, 1.443, 12.569], [8.22, 1.629, 8.533], [9.953, 6.792, 11.51], [6.824, 2.307, 14.386], [4.979, 0.571, 7.498], [3.121, 4.092, 7.916], [4.828, 9.321, 12.237], [0.392, 8.909, 9.97], [1.752, 6.812, 9.823], [8.508, 2.124, 5.493], [9.52, 9.188, 12.174], [9.2, 8.319, 6.11], [1.707, 8.283, 9.216], [8.0, 7.351, 5.504], [5.367, 0.618, 10.168], [5.835, 0.018, 8.751], [8.03, 9.58, 12.877], [1.862, 1.843, 9.01], [3.276, 1.653, 5.864], [4.514, 7.934, 9.22], [8.466, 2.019, 10.162], [3.215, 4.785, 9.351], [8.923, 5.903, 9.332], [2.118, 5.36, 10.375], [8.731, 4.314, 11.429], [0.631, 4.666, 10.353], [7.012, 6.582, 7.781], [9.684, 5.338, 10.643], [3.934, 6.487, 6.403], [3.185, 8.874, 9.541], [9.583, 1.3, 7.73], [5.411, 6.386, 5.708], [4.66, 1.943, 6.683], [0.157, 7.94, 5.461], [6.974, 6.236, 6.18], [3.939, 2.757, 16.177], [1.905, 1.779, 10.515], [8.682, 2.682, 11.718], [1.915, 0.639, 7.919], [9.534, 1.0, 6.126], [1.792, 3.168, 8.048], [2.84, 7.321, 5.544], [8.152, 7.243, 8.741], [7.395, 0.229, 8.345], [2.162, 9.77, 5.658], [4.149, 7.168, 7.844], [7.429, 4.682, 5.862], [3.195, 5.057, 6.628], [1.643, 8.293, 6.041], [3.752, 8.535, 16.253], [5.02, 7.033, 10.451], [9.048, 9.944, 5.859], [7.467, 2.858, 7.775], [0.144, 8.496, 15.338], [3.272, 4.428, 14.284], [5.436, 0.283, 11.788], [4.41, 3.12, 7.772], [1.981, 0.748, 6.273], [2.274, 5.205, 13.316], [1.825, 2.014, 13.868], [5.729, 8.915, 8.801], [0.884, 4.383, 13.125], [7.337, 3.072, 6.167], [9.196, 7.953, 7.713], [1.437, 8.235, 7.638], [9.662, 8.314, 10.826], [3.827, 5.894, 19.531], [3.676, 8.593, 19.78], [2.04, 0.534, 23.111], [0.288, 6.932, 23.535], [7.255, 0.723, 19.589], [2.044, 9.78, 21.527], [5.098, 6.071, 17.265], [5.541, 9.788, 21.523], [9.039, 0.535, 23.109], [5.541, 7.261, 21.724], [8.929, 9.876, 19.394], [5.54, 0.537, 23.108], [1.865, 3.221, 17.941], [0.246, 0.626, 19.27], [5.54, 2.011, 21.718], [8.902, 4.452, 15.954], [7.292, 8.374, 22.007], [7.291, 4.492, 23.48], [5.54, 5.787, 23.112], [0.292, 3.12, 22.009], [3.792, 4.491, 23.484], [0.239, 3.431, 19.895], [7.028, 7.004, 17.309], [1.995, 4.687, 19.384], [9.496, 5.852, 14.624], [7.216, 5.885, 19.055], [9.111, 8.481, 17.799], [2.288, 0.698, 17.627], [0.291, 4.49, 23.48], [9.041, 7.256, 21.714], [8.686, 0.582, 17.563], [7.294, 6.934, 23.534], [7.336, 8.697, 19.924], [7.291, 3.124, 22.006], [2.041, 7.253, 21.721], [1.796, 8.684, 17.877], [3.789, 8.372, 22.011], [9.118, 4.634, 19.394], [7.291, 9.742, 23.482], [0.289, 9.74, 23.478], [7.425, 3.384, 19.833], [2.041, 2.003, 21.72], [5.584, 0.679, 17.571], [3.61, 0.261, 15.139], [3.788, 6.933, 23.539], [5.506, 4.794, 19.388], [9.042, 2.006, 21.72], [0.239, 5.93, 19.741], [1.96, 6.142, 17.83], [2.079, 10.044, 19.412], [3.79, 3.123, 22.009], [9.105, 9.735, 16.034], [1.781, 6.708, 13.752], [3.656, 7.403, 18.029], [2.04, 5.783, 23.113], [5.54, 4.539, 21.525], [3.79, 1.683, 23.535], [3.792, 9.741, 23.484], [3.772, 2.135, 14.264], [7.29, 1.684, 23.533], [9.038, 9.784, 21.524], [0.289, 0.454, 16.148], [7.289, 2.103, 18.092], [9.042, 4.533, 21.523], [0.29, 1.681, 23.538], [0.221, 8.625, 19.881], [0.27, 7.261, 18.272], [5.584, 8.49, 17.983], [9.04, 5.786, 23.106], [7.601, 2.461, 12.928], [0.292, 8.369, 22.006], [2.043, 4.532, 21.528], [7.641, 2.764, 15.748], [9.377, 5.797, 17.522], [5.03, 6.491, 13.916], [5.356, 9.865, 16.004], [5.538, 7.501, 12.382], [8.584, 10.244, 14.214], [9.108, 3.23, 17.799], [0.356, 1.807, 17.638], [7.371, 8.094, 12.97], [10.407, 7.244, 13.802], [2.074, 9.816, 16.038], [6.18, 0.856, 14.782], [5.061, 5.04, 15.266], [7.078, 0.034, 11.996], [10.256, 3.163, 15.114], [7.166, 8.718, 16.002], [5.619, 3.391, 14.251], [5.643, 3.306, 18.046], [3.766, 2.19, 18.023], [7.144, 5.534, 15.932], [5.587, 9.945, 19.426], [3.852, 0.622, 19.576], [3.73, 3.404, 19.809]]}, "structure_after_r2SCAN": {"cell_angstrom": [10.5, 10.5, 29.0], "elements": "O O O O Si O O Si O Si O Si O O O O O Si Si O O Si Si Si O Si O O O Si O O O Si Si O O O Si O Si O O Si O Si O O Si O O O O O Si O O O O O O Si O Si Si O O O Si O O Si O O Hf O O O O O Hf O Hf Hf O O O Hf Hf O Hf Hf O O Hf Hf O O O O O O O O O Hf O O Hf Hf O O O O O O O Hf O O O Hf Hf Hf O Hf Hf O O O Hf O O O Hf O O O Hf O Hf O Hf O O O O Zr Zr O O Zr O Zr Sc O Sc O O O O O Zr O Zr O O", "tags": "11101010110011101010101001111111010100000111000000000001100111001111000111221212221211212222211111112212122121221211212111211122221221122111212211111111111111111111111", "positions_angstrom": [[2.677, 5.512, 11.789], [8.184, 8.253, 10.012], [9.84, 2.307, 12.504], [5.884, 2.443, 5.733], [0.266, 3.005, 13.664], [0.564, 1.267, 5.648], [4.505, 1.565, 12.38], [8.22, 1.629, 8.533], [9.911, 6.831, 11.429], [6.545, 2.521, 14.127], [4.979, 0.571, 7.498], [3.121, 4.092, 7.916], [4.678, 9.424, 12.244], [0.379, 8.965, 9.955], [1.68, 6.824, 9.744], [8.508, 2.124, 5.493], [9.409, 9.214, 12.107], [9.2, 8.319, 6.11], [1.685, 8.316, 9.207], [8.0, 7.351, 5.504], [5.22, 0.66, 10.079], [5.835, 0.018, 8.751], [7.869, 9.649, 12.706], [1.862, 1.843, 9.01], [3.276, 1.653, 5.864], [4.484, 7.951, 9.217], [8.443, 2.032, 10.127], [3.194, 4.79, 9.356], [8.932, 5.91, 9.275], [2.058, 5.392, 10.324], [8.673, 4.364, 11.34], [0.592, 4.663, 10.282], [7.012, 6.582, 7.781], [9.671, 5.364, 10.597], [3.934, 6.487, 6.403], [3.16, 8.892, 9.536], [9.583, 1.3, 7.73], [5.411, 6.386, 5.708], [4.66, 1.943, 6.683], [0.157, 7.94, 5.461], [6.974, 6.236, 6.18], [3.781, 3.037, 15.903], [1.857, 1.763, 10.515], [8.553, 2.753, 11.638], [1.915, 0.639, 7.919], [9.534, 1.0, 6.126], [1.792, 3.168, 8.048], [2.84, 7.321, 5.544], [8.152, 7.243, 8.741], [7.395, 0.229, 8.345], [2.162, 9.77, 5.658], [4.149, 7.168, 7.844], [7.429, 4.682, 5.862], [3.195, 5.057, 6.628], [1.643, 8.293, 6.041], [3.419, 8.806, 15.962], [4.93, 7.058, 10.47], [9.048, 9.944, 5.859], [7.467, 2.858, 7.775], [-0.352, 8.469, 15.403], [2.962, 4.62, 14.228], [5.267, 0.356, 11.698], [4.41, 3.12, 7.772], [1.981, 0.748, 6.273], [1.973, 5.383, 13.258], [1.586, 2.131, 13.843], [5.72, 8.918, 8.821], [0.644, 4.47, 13.043], [7.337, 3.072, 6.167], [9.196, 7.953, 7.713], [1.437, 8.235, 7.638], [9.633, 8.348, 10.762], [3.416, 6.298, 19.283], [3.325, 9.014, 19.46], [1.652, 0.968, 22.792], [-0.101, 7.366, 23.216], [6.899, 1.125, 19.32], [1.655, 10.214, 21.208], [4.771, 6.357, 17.119], [5.152, 10.222, 21.204], [8.651, 0.969, 22.79], [5.152, 7.695, 21.405], [8.56, 10.283, 19.111], [5.152, 0.971, 22.789], [1.524, 3.577, 17.615], [-0.127, 1.034, 18.87], [5.152, 2.445, 21.399], [8.528, 4.738, 15.73], [6.903, 8.808, 21.688], [6.902, 4.926, 23.161], [5.151, 6.221, 22.793], [-0.097, 3.554, 21.69], [3.403, 4.925, 23.165], [-0.116, 3.87, 19.6], [6.716, 7.32, 17.068], [1.6, 5.077, 19.06], [9.122, 5.884, 14.224], [6.877, 6.284, 18.83], [8.62, 8.795, 17.608], [1.943, 1.08, 17.258], [-0.098, 4.924, 23.161], [8.652, 7.69, 21.395], [8.306, 0.921, 17.235], [6.905, 7.368, 23.215], [6.932, 9.12, 19.624], [6.903, 3.558, 21.687], [1.652, 7.687, 21.402], [1.465, 9.066, 17.58], [3.401, 8.806, 21.692], [8.742, 5.034, 19.102], [6.902, 10.176, 23.163], [-0.1, 10.174, 23.159], [7.04, 3.789, 19.53], [1.652, 2.437, 21.4], [5.248, 1.0, 17.313], [3.4, 0.521, 14.9], [3.4, 7.367, 23.22], [5.121, 5.2, 19.069], [8.653, 2.44, 21.4], [-0.145, 6.359, 19.368], [1.6, 6.51, 17.499], [1.668, 10.458, 19.092], [3.401, 3.557, 21.69], [8.738, 9.982, 15.842], [1.412, 6.864, 13.667], [3.289, 7.751, 17.772], [1.651, 6.217, 22.794], [5.151, 4.973, 21.206], [3.401, 2.117, 23.216], [3.403, 10.175, 23.165], [3.56, 2.351, 14.026], [6.901, 2.118, 23.214], [8.649, 10.218, 21.205], [-0.04, 0.602, 15.828], [6.927, 2.462, 17.831], [8.653, 4.967, 21.204], [-0.098, 2.115, 23.219], [-0.14, 9.048, 19.54], [-0.101, 7.668, 17.886], [5.248, 8.827, 17.676], [8.652, 6.22, 22.787], [7.337, 2.577, 12.689], [-0.097, 8.803, 21.687], [1.654, 4.966, 21.209], [7.34, 3.049, 15.466], [8.973, 6.174, 17.183], [4.749, 6.638, 13.909], [5.058, 10.108, 15.778], [5.363, 7.58, 12.402], [8.38, 10.432, 13.979], [8.745, 3.58, 17.55], [0.021, 2.162, 17.15], [7.266, 8.15, 12.88], [10.041, 7.425, 13.714], [1.813, 10.15, 15.764], [5.954, 1.077, 14.569], [4.757, 5.098, 15.234], [6.919, 0.067, 11.801], [10.064, 3.3, 15.14], [6.832, 8.948, 15.684], [5.357, 3.616, 13.932], [5.294, 3.684, 17.744], [3.408, 2.553, 17.77], [6.782, 5.752, 15.758], [5.211, 10.311, 19.122], [3.452, 1.035, 19.269], [3.368, 3.815, 19.486]]}, "run_times": ["melt and quench of 2 cells with the learned potential PET-MAD, 64 runs (167 atoms): 2,352 to 5,204 s each on 4 vCPUs (AMD EPYC, Intel Xeon).", "r²SCAN relaxation, 128 runs (167 atoms): 99 to 1,208 s each on 16 vCPUs (AMD EPYC, Intel Xeon).", "HSE06 single point, 4 runs (167 atoms): 460 to 646 s each on 16 vCPUs (AMD EPYC)."]}